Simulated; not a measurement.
{"formula": "Sr2H3Br", "space_group": "P-3m1", "property": "Bader charges", "method": {"name": "r²SCAN, with Bader's analysis of the density", "program": "our DFT code", "known_error": "In our tests on over 100 crystals, our DFT code's and VASP's mean charges of an element differed by 0.01 e in the median, and by about 0.3 e at most, in perchlorates, where our DFT code's match a calculation with all the electrons."}, "notes": ["A Bader charge is not an oxidation state: in a salt it's usually smaller, and in an alloy it also counts how the atoms share the space.", "Our own script averages the atoms' charges, and gives any maximum of the density on a bond between two like atoms of a non-metal or metalloid to those atoms.", "The remaining notes are on the crystal's structure and ground state.", "The gap in r²SCAN is typically 20 to 30% too narrow, by our tests."], "structure": {"cell": {"a": 4.164, "c": 7.223}, "sites": [["Sr", "2d", "1/3", "2/3", 0.1913], ["H", "1a", 0, 0, 0], ["H", "2d", "1/3", "2/3", 0.8481], ["Br", "1b", 0, 0, 0.5]], "relaxed_in": "r²SCAN", "starting_structure": "a calculated one, made by putting other elements into a structure from the Materials Project or the Crystallography Open Database and relaxing it with the learned potential PET-OMat"}, "values": {"mean_charges_e": {"Sr": 1.51, "H": -0.73, "Br": -0.83}, "mean_basin_volumes_Å3": {"Sr": 18.6, "H": 11.5, "Br": 37.0}}, "ground_state": {"method": "r²SCAN", "program": "our DFT code", "energy_above_hull_meV_per_atom": 5, "magnetic_order": "none"}, "run_times": {"this_property": ["Our DFT code, r²SCAN single point with Bader charges (6 atoms, 375 k-points): 2 s on 4 vCPUs (AMD EPYC)."]}}